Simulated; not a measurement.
{"formula": "Ta6Co16Si7", "space_group": "Fm-3m", "property": "electric field gradients and quadrupole couplings", "method": {"name": "r²SCAN", "program": "dft", "known_error": "In our tests on 74 crystals, none a known magnet or with a U, 83 quadrupole couplings lay typically 10% from the measured ones, but small ones can be far off, and in four salts with nearly degenerate d orbitals Fe's Mössbauer splittings were mostly 1.6 to 3 times too large."}, "notes": ["The gradients are for atoms at rest. Vzz is the tensor's principal value of largest size. A coupling is the size of eQVzz/h, for the isotope's tabulated quadrupole moment Q (Stone, IAEA, INDC(NDS)-0833, 2021). A site's number counts its element's sites in the structure's order.", "Spin–orbit coupling is left out, which can move the gradients at and beside Ta. In our tests it moved some heavy elements' by next to nothing, and Bi's in Bi₂Se₃ by over half.", "The gradients are those of the magnetic state, whose order, uneven filling of the orbitals or slight distortion can give a site a gradient or an asymmetry that the structure's symmetry forbids. Where it makes a site's atoms differ, the largest is given. An NQR line leaves out the hyperfine field of that order, which would split it.", "The remaining notes are on the crystal's structure and ground state.", "r²SCAN can give a metal moments that are too large, or that the real one lacks, and can choose the wrong order."], "caution": "The crystal's structure or ground state is in some doubt; see the notes after the results.", "values": {"sites": {"Ta": {"Vzz_1e21_V_per_m2": 11.2, "asymmetry": 0.0, "isotope": "181Ta", "quadrupole_coupling_size_MHz": 857, "highest_NQR_line_MHz": 184}, "Co1": {"Vzz_1e21_V_per_m2": 0.11, "asymmetry": 0.0, "Vzz_axis": "along ⟨111⟩ (towards a neighbouring Si)", "isotope": "59Co", "quadrupole_coupling_size_MHz": 1.12, "highest_NQR_line_MHz": 0.241}, "Co2": {"Vzz_1e21_V_per_m2": 1.09, "asymmetry": 0.0, "Vzz_axis": "along ⟨111⟩", "isotope": "59Co", "quadrupole_coupling_size_MHz": 11.0, "highest_NQR_line_MHz": 2.37}, "Si1": {"Vzz_1e21_V_per_m2": 0.0}, "Si2": {"Vzz_1e21_V_per_m2": -3.11, "asymmetry": 0.39}}}, "structure": {"cell": {"a": 11.122}, "sites": [["Ta", "24e", 0.2968, 0, 0], ["Co", "32f", 0.1183, 0.1183, 0.1183], ["Co", "32f", 0.3295, 0.3295, 0.3295], ["Si", "4a", 0, 0, 0], ["Si", "24d", 0, 0.25, 0.25]], "relaxed_in": "r²SCAN", "starting_structure": "a calculated one from the Materials Project"}, "ground_state": {"method": "r²SCAN", "program": "dft", "energy_above_hull_meV_per_atom": 0, "magnetic_order": "antiferromagnetic", "kind_of_order_is_decided_in_this_method": false}, "notes_on_the_results": {"notes": ["By Löwdin's projections, Co1's d orbitals hold 7.92 electrons, and dxy + dx²−y² − (dxz + dyz)/2 − dz² is +0.04, with z along the axis of Vzz; Co2's d orbitals hold 7.90 electrons, and dxy + dx²−y² − (dxz + dyz)/2 − dz² is +0.02, with z along the axis of Vzz. These counts move charge from anions to cations, so they compare only between sites with like neighbours, and to about 0.03 electron. A positive imbalance makes Vzz more positive, but uneven p orbitals, which aren't counted, often outweigh it.", "At Ta and Si2, a coarser mesh of k-points may change the gradient by up to a quarter, or by 0.04 × 10²¹ V/m² where it is small.", "The remaining notes are on the crystal's structure and ground state.", "The magnetic order is undecided, since the lowest states are too close to rank with confidence."]}, "run_times": {"this_property": ["r²SCAN single point with electric field gradients, 2 runs (29 atoms, spin-polarised): 1.8 min (7×7×7 k-mesh) and 1.8 min (6×6×6 k-mesh) on 16 vCPUs (AMD EPYC).", "r²SCAN single point (29 atoms, 7×7×7 k-mesh, spin-polarised): 2.1 min on 16 vCPUs (AMD EPYC).", "Together these used 90 vCPU-minutes."]}}